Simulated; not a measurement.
{"step": "C2* → 2 C*", "face": "tetragonal MoSi₂(110)", "about": "Part of a network of reactions for the thermal atomic layer deposition of MoSi2 on itself. The slab was cut from the crystal at rev-vdW-DF2's lattice (a = 3.215, c = 7.867 Å), and is 6.8 Å thick, with its lowest 50% of atoms held and Mo and Si outermost. In rev-vdW-DF2 its surface energy is 8% above that of the lowest face that was tried, (112), at chemical potentials midway between those of the film's equilibria with its two neighbouring solids. In rev-vdW-DF2's tests of this slab with Cl, CO and an adatom, a finer k-mesh than the energies' moved an energy of adsorption by up to 0.005 eV (0.2%), a wider cell (where the site was the same) by 0.007 eV (0.3%), and more held layers by 0.04 eV (2.1%), where the percentages are of those energies' mean size. The film is taken to be this form of the crystal, though it may grow in another, or be amorphous.", "method": "Plane-wave PAW DFT in our DFT code. rev-vdW-DF2 made the structures and vibrations, from starts that learned potentials proposed, and r²SCAN+rVV10, optB88-vdW and RPBE are single points on those structures. optB88-vdW is close kin to rev-vdW-DF2, so their agreement shows little, and RPBE has no dispersion, so it binds large fragments too weakly. A star marks what is adsorbed. Each fragment is alone in its cell on a clean face, where a film that grows is crowded and rough. Energies are electronic, with no zero-point energy unless they say so. The slab is Mo28Si56, with its lowest 42 atoms held, in a cell of 1.25 nm² by 22.5 Å, with a dipole correction. Its k-mesh is 2×2 shifted for structures and 3×3 for energies, which are extrapolated from a Gaussian smearing of 0.2 eV. Each energy had a search for lower electronic states. rev-vdW-DF2's also tested for a magnet, and the other methods have spin only where it found one. Wavenumbers are with the slab held still, so by the reduced mass the stretch of a bond to one of its atoms is too low, by up to about half where that atom is much the lighter. Reactants and products are each at their lowest found, and apart, from runs that aren't among those timed here. Atoms count as bonded within 1.22 times the sum of their covalent radii plus 0.1 Å, and hollows of different stacking aren't told apart.", "search": "The learned potential PET-MAD began 18 scans and 40 guesses with the bonds half made, and refined the lowest, which it also tried at 24 other places. Another learned potential climbed from 32 copies of the lowest tops. DFT tried 4 of the lowest paths, and a lower one may exist. Moves between sites and conformers are taken to be faster than the step. One calculator jumped between all these structures, which is the likely cause of any warning on its trajectory's energy.", "known_errors": ["Against 15 barriers of small molecules on Ru, Rh, Ir and NiAl, derived from measurements (three are those of functionals that match molecular beams, one of them RPBE), the mean absolute error was 0.41 eV (46% of the mean size) in rev-vdW-DF2, 0.50 (55%) in r²SCAN+rVV10, 0.35 (39%) in optB88-vdW and 0.16 (18%) in RPBE. On average rev-vdW-DF2 put the 7 from the gas 0.56 eV (77%) too low, the 5 splittings on the surface 0.29 eV (31%) too low and the 3 recombinations 0.28 eV (22%) too high. In rev-vdW-DF2, 29 differences between them of over 0.2 eV (0.87 on average) were 58% off, and 86% had the right sign. So rev-vdW-DF2 missed our pass mark (0.2 eV and 25%, with differences under 50% off and 85% right in sign). RPBE met it. Trends between faces are barely tested. No measured case had a halogen, a precursor or a large ligand, or was on Mo or a silicide.", "No measured case had B, Si, P, a bare cluster or a C–C scission, and the error in an energy of formation grows with each atom.", "A random 162 steps were searched again on PET-MAD alone, about three times as hard and from another seed. In rev-vdW-DF2 its top was over 0.1 eV lower (about 14% of a typical barrier) in 24, and that much higher in 11. Only 10 of the lower ones were converged saddles that lead to the products, and those were at most 0.5 eV lower.", "As a test of the program alone, VASP made r²SCAN+rVV10 single points on the same structures for 1099 steps of smaller fragments without spin. Its barriers differed from our DFT code's by a mean 0.004 eV (0.6% of their mean size), and by at most 0.03."], "outcome": "The top is a saddle that was converged on DFT's forces, with a negative curvature along its mode. DFT relaxations from its two sides gave the structures before and after it. Those could stop at 0.05 eV/Å, so either may be a shelf and no true minimum.", "top_above_the_reactants_eV": {"rev-vdW-DF2": 2.2, "r²SCAN+rVV10": 2.24, "optB88-vdW": 2.16, "RPBE": 2.27, "range": "0.11 eV, 5% of their mean size (0.08 eV without RPBE)"}, "reaction_energy_eV": {"rev-vdW-DF2": -0.29, "r²SCAN+rVV10": -0.46, "optB88-vdW": -0.39, "RPBE": -0.15, "range": "0.31 eV, 96% of their mean size (0.17 eV without RPBE)", "signs": "agree"}, "rates": {"about": "By transition-state theory, at kT/h over the highest in free energy of the top and the two sides, with no tunnelling, diffusion or count of equivalent paths. Where two fragments meet, a constant is per site, and is to be multiplied by both coverages. The adsorbate's atoms vibrate harmonically on a rigid slab, with imaginary modes and those under 50 cm⁻¹ raised to that, which understates the entropy of what is loosely bound.", "°C": [200, 300, 400], "forward": {"rev-vdW-DF2_zero_point_change_to_the_top_eV": -0.07, "rev-vdW-DF2_prefactor_over_the_top_at_300_°C_per_s": "1.1e+13", "log10_rate_constant_per_s": {"rev-vdW-DF2": [-9.7, -5.7, -2.9], "r²SCAN+rVV10": [-10.1, -6.0, -3.1], "optB88-vdW": [-9.3, -5.3, -2.5], "RPBE": [-10.5, -6.3, -3.4], "range": [1.2, 1.0, 0.9], "range_without_RPBE": [0.8, 0.7, 0.6]}}, "backward": {"rev-vdW-DF2_zero_point_change_to_the_top_eV": -0.05, "rev-vdW-DF2_prefactor_over_the_top_at_300_°C_per_s": "7.7e+12", "log10_rate_constant_per_s": {"rev-vdW-DF2": [-13.2, -8.6, -5.3], "r²SCAN+rVV10": [-15.4, -10.4, -6.9], "optB88-vdW": [-13.8, -9.1, -5.8], "RPBE": [-12.5, -8.0, -4.8], "range": [2.9, 2.4, 2.1], "range_without_RPBE": [2.2, 1.8, 1.6]}}}, "in_rev-vdW-DF2": {"apart": {"C2*": "C to 1 Mo and 2 Si (×2)", "C*": "C to 2 Mo and 2 Si"}, "along_the_path": {"before": {"eV_against_the_top_on_the_structures_mesh": -0.44, "parting_C1–C2_Å": 1.37, "bonded": "C to 1 Mo and 2 Si (×2)"}, "top": {"eV_against_the_top_on_the_structures_mesh": 0.0, "parting_C1–C2_Å": 1.86, "bonded": "C to 2 Mo and 2 Si (×2)"}, "after": {"eV_against_the_top_on_the_structures_mesh": -1.12, "parting_C1–C2_Å": 2.76, "bonded": "C to 2 Mo and 2 Si (×2)"}}, "at_the_top": {"bonds_to_the_slab_Å": {"C1–Si(s)": [1.83, 1.88], "C1–Mo(s)": [2.26, 2.6], "C2–Si(s)": [1.84, 1.87], "C2–Mo(s)": [2.27, 2.56]}, "own_bonds_Å": {"C1–C2": 1.86}, "bader_charge_e": -3.19, "bader_charges_e": {"C1": -1.59, "C2": -1.6}, "work_function_eV": {"clean": 4.45, "with_it": 4.73}, "d_band_centre_of_the_bonded_atoms_when_clean_eV": -0.11, "largest_move_of_a_slab_atom_Å": 0.37, "wavenumbers_cm-1": "300i 231 416 449 645 657", "structure_Å": "C1 0.00 0.00 0.95; C2 -0.36 -1.82 0.94; Si(s) -1.14 -0.71 -0.30; Si(s) 1.00 1.37 0.16; Mo(s) -1.69 1.69 -0.07; Mo(s) 1.57 -1.24 -0.11; Si(s) 0.09 -3.46 0.15; Mo(s) -2.53 -2.74 -0.07"}}, "run_times": ["a search for a fragment's poses with the learned potential PET-MAD (86 atoms): 271 s on 16 vCPUs (Intel Xeon).", "a search for a step's saddles with the learned potential PET-MAD (86 atoms): 493 s on 16 vCPUs (AMD EPYC).", "rev-vdW-DF2 search for a saddle and its ends in our DFT code, with the learned potential PET-MAD choosing the steps, 2 runs (86 atoms): 851 to 1,117 s each on 16 vCPUs (AMD EPYC, Intel Xeon).", "rev-vdW-DF2 relaxation of a slab in our DFT code (84 atoms): 23 s on 16 vCPUs (AMD EPYC).", "rev-vdW-DF2 single point on a slab in our DFT code, with a search for lower electronic states, 3 runs (84 to 86 atoms): 35 to 498 s each on 16 vCPUs (AMD EPYC, Intel Xeon).", "r²SCAN+rVV10 single point on a slab in our DFT code, with a search for lower electronic states, 2 runs (84 to 86 atoms): 212 to 251 s each on 16 vCPUs (Intel Xeon).", "optB88-vdW single point on a slab in our DFT code, with a search for lower electronic states, 2 runs (84 to 86 atoms): 47 to 63 s each on 16 vCPUs (Intel Xeon).", "RPBE single point on a slab in our DFT code, with a search for lower electronic states, 2 runs (84 to 86 atoms): 27 to 101 s each on 16 vCPUs (AMD EPYC, Intel Xeon).", "searches for saddles and their ends with a learned potential, and not DFT (86 atoms): 12 s on one shared H100.", "rev-vdW-DF2 force constants of an adsorbate by finite differences in our DFT code (86 atoms): 174 s on 16 vCPUs (AMD EPYC)."]}